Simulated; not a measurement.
{"formula": "UBr3Cl", "space_group": "C2/m", "property": "electric field gradients and quadrupole couplings", "method": {"name": "r²SCAN+rVV10", "program": "dft", "known_error": "In our tests on 74 crystals, none a known magnet or with a U, 83 quadrupole couplings lay typically 10% from the measured ones, but small ones can be far off, and in four salts with nearly degenerate d orbitals Fe's Mössbauer splittings were mostly 1.6 to 3 times too large."}, "notes": ["The gradients are for atoms at rest. Vzz is the tensor's principal value of largest size. A coupling is the size of eQVzz/h, for the isotope's tabulated quadrupole moment Q (Stone, IAEA, INDC(NDS)-0833, 2021). A site's number counts its element's sites in the structure's order.", "Spin–orbit coupling is left out, which can move the gradients at and beside U. In our tests it moved some heavy elements' by next to nothing, and Bi's in Bi₂Se₃ by over half.", "The gradients are those of the magnetic state, whose order, uneven filling of the orbitals or slight distortion can give a site a gradient or an asymmetry that the structure's symmetry forbids. Where it makes a site's atoms differ, the largest is given. An NQR line leaves out the hyperfine field of that order, which would split it.", "The remaining notes are on the crystal's structure and ground state.", "A partly filled 5f shell has several states in r²SCAN, and a calculation can end in one that is up to 0.1 eV per atom above the lowest, with another gap and another ranking of the magnetic orders.", "The ground state's moments on uranium are the spins alone, without the orbital moments that spin–orbit coupling brings. The real moments on uranium, and their order, may be quite different, or they may vanish.", "r²SCAN puts the filled 5f levels of uranium too high and the empty ones too low, so the real gap may be much wider than r²SCAN's, as it was by 1.5 to 2 eV in our tests of three dioxides.", "With spin–orbit coupling a gap in r²SCAN+rVV10 is usually too narrow, so it needn't be nearer the real one than the gap without.", "r²SCAN+rVV10 can choose the wrong magnetic order, or give one to a crystal that really has none."], "caution": "Some of these results are doubtful; see the notes after them.", "values": {"sites": {"U": {"Vzz_1e21_V_per_m2": null}, "Br1": {"Vzz_1e21_V_per_m2": 6.81, "asymmetry": 0.19, "isotope": "79Br", "quadrupole_coupling_size_MHz": 50.8, "highest_NQR_line_MHz": 25.6}, "Br2": {"Vzz_1e21_V_per_m2": 10.4, "asymmetry": 0.97, "isotope": "79Br", "quadrupole_coupling_size_MHz": 77.9, "highest_NQR_line_MHz": 44.6}, "Cl": {"Vzz_1e21_V_per_m2": -5.49, "asymmetry": 0.76, "Vzz_axis": "along b", "isotope": "35Cl", "quadrupole_coupling_size_MHz": 10.9, "highest_NQR_line_MHz": 5.93}}}, "structure": {"cell": {"a": 10.831, "b": 8.806, "c": 6.953, "beta": 96.14}, "sites": [["U", "4i", 0.1938, 0, 0.439], ["Br", "4i", 0.328, 0, 0.1423], ["Br", "8j", 0.1308, 0.3067, 0.3282], ["Cl", "4i", 0.0586, 0, 0.7376]], "relaxed_in": "r²SCAN+rVV10", "starting_structure": "a calculated one, made by putting other elements into a structure from the Materials Project or the Crystallography Open Database and relaxing it with the learned potential PET-OMat"}, "ground_state": {"method": "r²SCAN+rVV10", "program": "dft", "energy_above_hull_meV_per_atom": 17, "magnetic_order": "ferromagnetic", "kind_of_order_is_decided_in_this_method": false}, "notes_on_the_results": {"notes": ["In 10²¹ V/m², Vzz comes out as −9.02 (asymmetry 0.73) at U. That isn't given as a value, since the f shell may be partly filled, and this calculation can't be relied on for which of its orbitals are filled.", "By Löwdin's projections, Cl's p orbital along the axis of Vzz holds 1.84 electrons, and the two across it 1.74 each on average. These counts move charge from anions to cations, so they compare only between sites with like neighbours, and to about 0.03 electron. In our tests an imbalance of under 0.2 electron followed the gradient poorly.", "Where the asymmetry is near 1, Vzz's sign and axis say little.", "The remaining notes are on the crystal's structure and ground state.", "The magnetic order is undecided, since the lowest states are too close to rank with confidence.", "The gap depends on the order: in r²SCAN+rVV10 and on the same k-points, another state, with opposed spins and no net moment, has a gap that is 0.06 eV wider."]}, "run_times": {"this_property": ["r²SCAN+rVV10 single point with electric field gradients (10 atoms, 120 k-points, spin-polarised): 49 s on 16 vCPUs (Intel Xeon).", "r²SCAN+rVV10 single point (10 atoms, 120 k-points, spin-polarised): 69 s on 16 vCPUs (Intel Xeon).", "Together these used 31 vCPU-minutes."]}}